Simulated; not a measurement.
{"formula": "Rb2Pd3S4", "space_group": "Fddd", "property": "Bader charges", "method": {"name": "r²SCAN, with Bader's analysis of the density", "program": "our DFT code", "known_error": "In our tests on over 100 crystals, our DFT code's and VASP's mean charges of an element differed by 0.01 e in the median, and by about 0.3 e at most, in perchlorates, where our DFT code's match a calculation with all the electrons."}, "notes": ["A Bader charge is not an oxidation state: in a salt it's usually smaller, and in an alloy it also counts how the atoms share the space.", "Our own script averages the atoms' charges, and gives any maximum of the density on a bond between two like atoms of a non-metal or metalloid to those atoms.", "The remaining notes are on the crystal's structure and ground state.", "The gap in r²SCAN is typically 20 to 30% too narrow, by our tests."], "structure": {"origin_choice": 2, "cell": {"a": 6.156, "b": 10.805, "c": 27.037}, "sites": [["Rb", "16g", 0.125, 0.125, 0.5459], ["Pd", "8a", 0.125, 0.125, 0.125], ["Pd", "16g", 0.125, 0.125, 0.3745], ["S", "32h", 0.1215, 0.2909, 0.0682]], "relaxed_in": "r²SCAN", "starting_structure": "a calculated one from the Materials Project"}, "values": {"mean_charges_e": {"Rb": 0.83, "Pd": 0.27, "S": -0.62}, "mean_basin_volumes_Å3": {"Rb": 28.4, "Pd": 19.4, "S": 27.5}}, "ground_state": {"method": "r²SCAN", "program": "our DFT code", "energy_above_hull_meV_per_atom": 0, "magnetic_order": "none"}, "run_times": {"this_property": ["Our DFT code, r²SCAN single point with Bader charges (18 atoms, 96 k-points): 34 s on 4 vCPUs (AMD EPYC)."]}}